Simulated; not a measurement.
{"subject": "Segregation of Pd to the coincidence interface of Mo(110) with Ta-terminated WC-type TaN(0001)", "series": ["Guests at the coincidence interface of Mo(110) with Ta-terminated WC-type TaN(0001), in which the guest changes", "Pd at the interfaces of Mo (bcc), in which the other material or the faces that meet changes"], "method": "Plane-wave PAW r²SCAN, at a cutoff of 510 eV, with no spin–orbit coupling, zero-point energy or entropy. The periodic cell has 188 sites and one guest for every 1.05 nm² of the interface, 7.7 Å from its images. Its size is fixed, and its second interface, whose atoms are held, is 13.5 Å away across the Mo. The learned potential PET-MAD proposed forms at the interface from 45 starts. r²SCAN relaxed 7 of those forms, mostly the likeliest to be lowest. The perfect crystal, in a cell of 128 sites, was searched likewise. The starts had the guest both on sites and in holes, and an atom that it replaces goes to the perfect crystal. A guest beside a vacancy wasn't tried, and a large one may lie lower there. Nor was it tried on the sites of the TaN or inside that, where it may lie lower. Relaxations ran to 0.015 eV/Å, looser than the program's default, on 3 k-points with a Gaussian smearing of 0.25 eV. Each energy is a single point on 23 k-points, at a smearing of 0.15 eV, with a search for lower electronic states, extrapolated to no smearing. In those the program solves a few k-points and interpolates to the rest, which isn't its default, and the search's trials take a coarser mesh. The other cells' meshes are about as dense. The other methods are such single points on r²SCAN's lowest structures, scaled to their own volume of Mo: PBEsol (480 eV, lengths × 0.9932) and RPBE (480 eV, lengths × 1.008). Neighbours are an element's atoms up to 1.25 times as far as its nearest. A segregation energy is a form's energy less that of the guest's lowest form in the perfect crystal, so a negative one means that the interface binds it. Whether the guest would dissolve or precipitate isn't tested.", "known_errors": "In our tests on 6 cases at interfaces, twice the area moved the lowest segregation energy by 0.04 eV on average (8% of the mean size, and at most 0.11 eV), and the change in the work of separation by 0.07 eV on average (8% of the mean size, and at most 0.18 eV). Harder searches on other potentials found a form over 0.05 eV lower, in the bulk or at the interface, in none of 20 random cases, and on the faces in 4 of 20. None of those tests had a compound wire or SiO2. ", "lab_check": "Too few measurements could be compared to pass or fail our segregation energies at interfaces. Against the only one, a loosely measured enthalpy at Al's interface with Al₂O₃, r²SCAN bound the guest too weakly, by 57% of the measured size.", "clean_interface": {"method": "r²SCAN", "surface_cells_of_wire_and_partner": [15, 14], "angle_between_their_shortest_lattice_vectors_deg": 0.4, "wire_strain_percent": 0, "partner_principal_strains_percent": [1.4, -0.7], "wire_thickness_A": 13.5, "partner_thickness_A": 11.0, "wire_atoms_in_a_full_layer": 15, "wire_atoms_added_at_the_interface": 0, "wires_outer_layers": [{"atoms": 15, "spacing_from_the_partners_first_layer_A": 2.37}], "pairs_across_the_interface": {"Mo-N": {"shortest_A": 3.87}, "Mo-Ta": {"shortest_A": 2.72, "within_3.89_A": {"pairs_per_nm2": 53.2, "mean_A": 3.09}}}, "work_of_separation_J_m2": 5.8, "work_of_parting_one_layer_within_the_wire_J_m2": 6.04, "found_by": "learned potentials' searches over translations and the number of the wire's atoms, with the lowest forms relaxed in r²SCAN. The orientation and termination were chosen, and the interface was kept sharp."}, "in_the_perfect_crystal": [{"form": "in place of Mo", "r²SCAN": {"site_without_the_guest": {"neighbours": "14 Mo at a mean 2.91 Å", "Voronoi_volume_A3": 15.6}, "guest_to_neighbours_A": {"Mo": [2.78, 2.78, 2.78, 2.78, 2.78, 2.78, 2.78, 2.78, 3.1, 3.1, 3.1, 3.1, 3.1, 3.11]}, "guest_Voronoi_volume_A3": 16.1, "largest_move_of_the_host_A": 0.05, "guest_Bader_charge_e": -0.88, "guest_Hirshfeld_moment_muB": 0.0}, "PBEsol": {"guest_Hirshfeld_moment_muB": 0.0}, "RPBE": {"guest_Hirshfeld_moment_muB": 0.0}}], "at_the_interface": [{"form": "in place of Mo, 1.2 Å from the plane", "such_places_per_nm2": 0.95, "r²SCAN": {"site_without_the_guest": {"neighbours": "10 Mo at a mean 2.89 Å and 3 Ta at a mean 2.99 Å", "Voronoi_volume_A3": 16.3}, "guest_to_neighbours_A": {"Ta": [2.71, 2.88, 3.01], "Mo": [2.72, 2.76, 2.77, 2.79, 2.84, 2.87, 3.06, 3.15, 3.19, 3.2]}, "guest_Voronoi_volume_A3": 16.6, "largest_move_of_the_host_A": 0.13, "guest_Bader_charge_e": -1.02, "guest_Hirshfeld_moment_muB": 0.0, "segregation_energy_eV": -0.72}, "PBEsol": {"guest_Hirshfeld_moment_muB": 0.0}, "RPBE": {"guest_Hirshfeld_moment_muB": 0.0}}, {"form": "in place of Mo, 1.2 Å from the plane", "such_places_per_nm2": 0.95, "r²SCAN": {"site_without_the_guest": {"neighbours": "10 Mo at a mean 2.88 Å and 3 Ta at a mean 2.98 Å", "Voronoi_volume_A3": 16.1}, "guest_to_neighbours_A": {"Ta": [2.71, 2.93, 2.95], "Mo": [2.71, 2.75, 2.77, 2.8, 2.83, 2.86, 3.06, 3.16, 3.17, 3.17]}, "guest_Voronoi_volume_A3": 16.5, "largest_move_of_the_host_A": 0.09, "guest_Bader_charge_e": -1.03, "guest_Hirshfeld_moment_muB": 0.0, "segregation_energy_eV": -0.72}}, {"form": "in place of Mo, 1.2 Å from the plane", "such_places_per_nm2": 0.95, "r²SCAN": {"site_without_the_guest": {"neighbours": "10 Mo at a mean 2.91 Å and 3 Ta at a mean 3.00 Å", "Voronoi_volume_A3": 16.5}, "guest_to_neighbours_A": {"Ta": [2.71, 2.83, 3.08], "Mo": [2.73, 2.75, 2.79, 2.79, 2.84, 2.88, 3.06, 3.14, 3.21, 3.21]}, "guest_Voronoi_volume_A3": 16.7, "largest_move_of_the_host_A": 0.2, "guest_Bader_charge_e": -1.02, "guest_Hirshfeld_moment_muB": 0.0, "segregation_energy_eV": -0.64}}, {"form": "in place of Mo, 1.2 Å from the plane", "such_places_per_nm2": 0.95, "r²SCAN": {"site_without_the_guest": {"neighbours": "10 Mo at a mean 2.90 Å and 3 Ta at a mean 2.98 Å", "Voronoi_volume_A3": 16.3}, "guest_to_neighbours_A": {"Ta": [2.71, 3.0, 3.07], "Mo": [2.73, 2.75, 2.75, 2.76, 2.8, 2.82, 3.09, 3.11, 3.13, 3.17]}, "guest_Voronoi_volume_A3": 16.5, "largest_move_of_the_host_A": 0.12, "guest_Bader_charge_e": -0.97, "guest_Hirshfeld_moment_muB": 0.0, "segregation_energy_eV": -0.56}}, {"form": "in place of Mo, 1.2 Å from the plane", "such_places_per_nm2": 0.95, "r²SCAN": {"site_without_the_guest": {"neighbours": "10 Mo at a mean 2.89 Å and 3 Ta at a mean 2.96 Å", "Voronoi_volume_A3": 16.2}, "guest_to_neighbours_A": {"Ta": [2.71, 3.0, 3.05], "Mo": [2.74, 2.75, 2.75, 2.77, 2.8, 2.83, 3.09, 3.1, 3.12, 3.16]}, "guest_Voronoi_volume_A3": 16.5, "largest_move_of_the_host_A": 0.08, "guest_Bader_charge_e": -0.97, "guest_Hirshfeld_moment_muB": 0.0, "segregation_energy_eV": -0.55}}, {"form": "in place of Mo, 1.2 Å from the plane (the roomiest site)", "such_places_per_nm2": 0.95, "r²SCAN": {"site_without_the_guest": {"neighbours": "10 Mo at a mean 2.92 Å and 4 Ta at a mean 3.14 Å", "Voronoi_volume_A3": 16.6}, "guest_to_neighbours_A": {"Ta": [2.73, 2.77, 3.22], "Mo": [2.75, 2.76, 2.79, 2.82, 2.83, 2.88, 3.08, 3.14, 3.21, 3.22]}, "guest_Voronoi_volume_A3": 16.8, "largest_move_of_the_host_A": 0.23, "guest_Bader_charge_e": -1.0, "guest_Hirshfeld_moment_muB": 0.0, "segregation_energy_eV": -0.49}}, {"form": "in place of Mo, 3.4 Å from the plane (the tightest site)", "such_places_per_nm2": 0.95, "r²SCAN": {"site_without_the_guest": {"neighbours": "14 Mo at a mean 2.91 Å", "Voronoi_volume_A3": 15.6}, "guest_to_neighbours_A": {"Mo": [2.75, 2.75, 2.75, 2.78, 2.78, 2.78, 2.8, 2.81, 3.05, 3.08, 3.1, 3.12, 3.12, 3.13]}, "guest_Voronoi_volume_A3": 16.0, "largest_move_of_the_host_A": 0.12, "guest_Bader_charge_e": -0.87, "guest_Hirshfeld_moment_muB": 0.0, "segregation_energy_eV": 0.18}}], "lowest_form": {"segregation_energy_eV": {"r²SCAN": -0.72, "PBEsol": -0.71, "RPBE": -0.67}, "agreement": "The methods agree on the sign. In r²SCAN, PBEsol and RPBE the interface binds the guest. They span 0.05 eV, or 7% of the largest."}, "cohesion": {"method": "The cell is parted between its two materials by 13 Å of vacuum, with a dipole correction, and relaxed. The change in the work of separation is the guest's energy on the faces less that in its lowest form at the interface (Rice and Wang's measure), so a positive one strengthens it and a negative one embrittles it. This is ideal brittle parting, with no plasticity, and it matters only as far as the guest gathers there. r²SCAN relaxed 4 forms on the faces, all but one from the potential. The two materials stay joined at the cell's second interface.", "lab_check": "This sort missed its lab check, of the sign of a guest's effect on adhesion. With the guest in the lowest form that counted on either face, r²SCAN (in some cases r²SCAN+rVV10) had the right sign in 12 of 13 cases where it lowers a measured adhesion, and in 6 of 11 where it raises one (3 of 11 before we found values on oxides' faces unsound, and stopped counting them). With the guest kept on the wire's face those were 9 of 13 and 9 of 11. Most of the measurements are loose, and a bare face can be far more reactive than a real one.", "doubts": ["Some of these results are doubtful; see the notes after them."], "with_the_guest_on_the_face_of_the_wire": {"form": "added, 1.9 Å beyond the outermost plane of the face of Mo", "r²SCAN": {"guest_to_neighbours_A": {"Mo": [2.55, 2.55, 2.92, 2.93]}, "largest_move_of_the_host_A": 0.09, "guest_Bader_charge_e": -0.56, "guest_Hirshfeld_moment_muB": 0.0, "change_in_work_function_eV": -0.18, "segregation_energy_eV": -1.36}, "PBEsol": {"guest_Hirshfeld_moment_muB": 0.0}, "RPBE": {"guest_Hirshfeld_moment_muB": 0.0}, "change_in_work_of_separation_eV_per_guest": {"r²SCAN": -0.64, "PBEsol": -0.5, "RPBE": -0.82}, "at_this_coverage": {"r²SCAN": {"J_m2": -0.1, "percent_of_the_clean_work": -1.7}}, "agreement": "The methods agree on the sign. In r²SCAN, PBEsol and RPBE it lowers the work of this parting, which isn't the easiest. They span 0.32 eV, or 39% of the largest.", "on_another_form": "In PBEsol the change is that of another of r²SCAN's forms there, which lies lower in that method."}, "with_the_guest_on_the_face_of_the_other_material": {"form": "added, 2.0 Å beyond the outermost plane of the face of TaN", "r²SCAN": {"guest_to_neighbours_A": {"Ta": [2.6, 2.61, 2.61], "N": [3.4]}, "largest_move_of_the_host_A": 0.04, "guest_Bader_charge_e": -0.76, "guest_Hirshfeld_moment_muB": 0.11, "change_in_work_function_eV": -0.37, "segregation_energy_eV": -2.03}, "PBEsol": {"guest_Hirshfeld_moment_muB": 0.0}, "RPBE": {"guest_Hirshfeld_moment_muB": 0.0}, "change_in_work_of_separation_eV_per_guest": {"r²SCAN": -1.3, "PBEsol": -1.05, "RPBE": -1.46}, "at_this_coverage": {"r²SCAN": {"J_m2": -0.2, "percent_of_the_clean_work": -3.4}}, "agreement": "The methods agree on the sign. In r²SCAN, PBEsol and RPBE it lowers the work of separation of the interface. They span 0.41 eV, or 28% of the largest."}, "notes_on_the_results": {"doubts": ["In r²SCAN, on the faces, the cell without the guest is magnetic, which may be an artefact."]}}, "structure": {"about": "The lowest form at the interface, relaxed in r²SCAN, in Å, from the guest outwards. The interface is normal to z.", "cell": [[0.0, 7.718, 0.0], [-13.643, 0.0, 0.0], [-0.869, -1.413, 24.556]], "atoms": "Pd 0.00 0.00 0.00; Ta 1.42 0.29 2.29; Mo -2.72 0.04 -0.09; Mo 0.97 -2.58 -0.11; Mo -0.88 2.62 -0.13; Mo -0.89 -1.21 -2.35; Mo 2.84 0.11 -0.09; Mo 0.96 1.40 -2.31; Ta -1.52 0.94 2.26; Ta -0.54 -1.85 2.31; Mo -1.74 -2.52 -0.09; Mo 1.83 -1.15 -2.30; Mo -1.76 1.36 -2.28; Mo 1.83 2.62 -0.07; N -0.22 -0.25 3.77; Ta 0.42 3.11 2.31; Ta 2.38 -2.54 2.31; Ta -3.46 -1.34 2.29; Mo 3.69 -2.42 -0.11; Mo -3.60 -1.17 -2.28; Mo -3.56 2.65 -0.05; Mo 0.03 0.12 -4.53; N 1.72 1.91 3.77; Mo 3.68 1.43 -2.32; Mo 0.05 3.96 -2.32; N -1.19 2.51 3.77; Ta 3.36 2.34 2.31; N 2.70 -0.88 3.76; N -3.13 0.28 3.77; N 0.75 -3.02 3.79; Ta 4.35 -0.46 2.30; N -2.16 -2.46 3.77; Ta -2.50 3.67 2.29; Mo -4.48 -2.47 -0.03; Ta -4.43 1.35 2.30; Mo 0.95 -2.45 -4.54; Mo -4.50 1.42 -2.28; Mo 4.60 -1.14 -2.31; Mo -2.69 0.13 -4.53; Mo -2.69 3.96 -2.29; Mo 2.77 0.13 -4.52; Mo -0.87 2.70 -4.53; Ta 1.41 0.25 5.18; Mo 2.77 3.98 -2.34; Mo 4.61 2.79 -0.11; Mo -5.40 0.16 -0.03; Ta -1.51 0.82 5.18; Mo -1.78 -2.45 -4.54; Mo 5.52 0.24 -0.08; Ta -0.54 -1.93 5.19; Mo 1.86 2.70 -4.54; Ta 0.43 3.02 5.19; N 4.67 1.27 3.75; Ta 2.39 -2.53 5.19; Mo 3.68 -2.43 -4.52; N -4.10 3.01 3.77; Mo -3.59 2.70 -4.51; Ta -3.46 -1.40 5.19; N 3.69 -3.67 3.76; N -5.07 -1.99 3.77; N -0.21 -0.29 6.63; Ta 3.36 2.42 5.19; Ta 5.34 -3.23 2.29; Ta 4.34 -0.35 5.19; Mo -6.31 -1.14 -2.27; Ta -6.36 -0.97 2.29; Mo -4.50 -2.44 -4.52; Mo 6.42 -2.34 -0.05; Mo -6.31 2.77 -0.04; Ta -5.39 -3.67 2.29; Mo -0.87 -1.16 -6.77; Ta 6.31 1.75 2.28; N 5.65 -1.50 3.75; Mo -5.40 -3.72 -2.27; Ta -4.43 1.34 5.19; Mo 0.95 1.42 -6.75; Mo 6.43 1.43 -2.28; Mo 4.60 2.71 -4.53; Mo 5.52 -3.71 -2.29; Mo -5.41 0.14 -4.52; Ta -2.49 -4.15 5.19; Mo 1.86 -1.15 -6.75; N 1.74 1.90 6.63; Mo 5.51 0.14 -4.52; Mo -1.78 1.42 -6.78; N -6.04 0.74 3.76; N -1.19 2.47 6.63; N 2.71 -0.87 6.63; N -3.13 0.25 6.63; N 0.76 -3.05 6.63; N -2.16 -2.50 6.63; Mo -3.60 -1.15 -6.78; Mo 3.69 1.43 -6.75; Mo 0.04 3.99 -6.76; Ta 5.31 -3.12 5.18; Ta 1.41 0.25 8.07; N 4.66 1.30 6.63; Mo 6.42 -2.43 -4.52; Mo -6.32 2.72 -4.52; Ta -1.51 0.82 8.07; Mo 4.60 -1.14 -6.75; Mo -4.50 1.43 -6.78; Ta -6.38 -0.90 5.19; Mo -2.69 3.99 -6.78; Ta -0.54 -1.94 8.07; Mo 2.78 4.00 -6.75; Ta -5.41 -3.64 5.19; N -4.11 2.99 6.63; Ta 6.29 1.85 5.18; N 6.62 3.48 3.76; N 3.69 -3.65 6.63; N -5.08 -1.99 6.63; Ta 0.44 3.02 8.07; Ta 2.39 -2.52 8.07; N 5.64 -1.46 6.63; Ta -3.46 -1.41 8.07; Mo 0.04 0.12 -8.98; N -6.05 0.76 6.63; Ta 3.36 2.42 8.07; Ta 4.34 -0.35 8.08; Ta -4.43 1.33 8.08; Mo -6.31 -1.14 -6.76; Mo 0.96 -2.45 -8.97; Mo 2.78 0.14 -8.95; Ta -2.49 -4.15 8.07; Mo -2.68 0.14 -9.02; Mo -0.87 2.69 -9.00; Mo 6.42 1.44 -6.76; N -0.22 -0.26 9.48; Mo -1.78 -2.45 -9.01; Mo 1.87 2.70 -8.96; Mo -5.41 4.00 -6.77; Mo 5.51 4.01 -6.76; N 1.72 1.92 9.48; N -1.19 2.50 9.49; N 2.70 -0.87 9.49; Mo 3.69 -2.42 -8.95; N 0.75 -3.02 9.48; N -3.12 0.26 9.49; N -2.15 -2.47 9.49; Mo -3.59 2.72 -9.03; Ta 5.31 -3.12 8.08; Ta -6.38 -0.91 8.08; Mo -4.49 -2.41 -9.03; Ta -5.41 -3.65 8.08; Ta 6.29 1.84 8.08; Mo 4.60 2.73 -8.96; Mo -5.40 0.16 -9.02; Mo 5.51 0.17 -8.98; N -7.03 -4.21 6.63; N 4.67 1.26 9.51; N -4.10 2.99 9.49; N 3.68 -3.67 9.50; N -5.07 -2.01 9.50; Ta 1.41 0.29 10.95; Ta -1.52 0.92 10.97; Ta -0.54 -1.83 10.97; N 5.64 -1.50 9.52; Mo 0.95 1.36 -11.16; N -6.04 0.72 9.50; Mo 6.42 -2.40 -8.99; Mo -0.84 -1.24 -11.22; Mo -6.31 2.74 -9.00; Mo 1.85 -1.18 -11.17; Ta 0.43 3.10 10.96; Mo -1.75 1.35 -11.25; Ta 2.38 -2.53 10.95; Ta -3.46 -1.38 10.97; Ta 3.36 2.36 10.96; Ta 4.35 -0.45 10.96; Mo 0.05 3.91 -11.18; Mo -3.58 -1.13 -11.27; Mo 3.68 1.43 -11.21; Ta -4.42 1.31 10.97; Ta -2.49 -4.08 10.97; Mo 4.60 -1.11 -11.19; Mo 2.77 3.99 -11.21; Mo -4.49 1.49 -11.27; Mo -2.66 3.96 -11.26; N -7.02 -4.26 9.51; Ta 5.34 -3.24 10.97; Ta -6.35 -1.00 10.98; Ta -5.38 -3.71 10.97; Ta 6.32 1.72 10.98; Mo -6.32 -1.02 -11.23; Mo 6.42 1.55 -11.20; Mo 5.52 4.09 -11.18; Mo -5.41 4.10 -11.26"}, "run_times": ["relaxations with the learned potential PET-MAD, which propose the guest's sites, 3 runs (128 to 188 atoms): 129 to 232 s each on 16 vCPUs (AMD EPYC, Intel Xeon).", "r²SCAN relaxation, 4 runs (128 to 129 atoms): 151 to 1,452 s each on 8 vCPUs (AMD EPYC, Intel Xeon).", "r²SCAN single point, with a search for lower electronic states, in the DFT code, 2 runs (128 to 188 atoms): 35 to 348 s each on one H200.", "r²SCAN single point, with a search for lower electronic states, in the DFT code, 4 runs (128 to 189 atoms): 38 to 183 s each on one H100.", "PBEsol stresses of the perfect crystal, for its lattice, in the DFT code (1 atoms): 5 s on 16 vCPUs (AMD EPYC).", "PBEsol single point, with a search for lower electronic states, in the DFT code, 5 runs (128 to 189 atoms): 29 to 60 s each on one H100.", "PBEsol single point, with a search for lower electronic states, in the DFT code (128 atoms): 269 s on 16 vCPUs (AMD EPYC).", "RPBE stresses of the perfect crystal, for its lattice, in the DFT code (1 atoms): 4 s on 16 vCPUs (AMD EPYC).", "RPBE single point, with a search for lower electronic states, in the DFT code, 5 runs (128 to 189 atoms): 20 to 75 s each on one H100.", "RPBE single point, with a search for lower electronic states, in the DFT code (128 atoms): 164 s on 16 vCPUs (AMD EPYC).", "r²SCAN relaxation, 10 runs (188 atoms): 323 to 840 s each on 16 vCPUs (AMD EPYC, AMD EPYC 9755, Intel Xeon 6975P-C).", "r²SCAN single point, with a search for lower electronic states, in the DFT code, 8 runs (188 atoms): 1,334 to 2,588 s each on 16 vCPUs (AMD EPYC, AMD EPYC 9755, Intel Xeon 6975P-C).", "PBEsol single point, with a search for lower electronic states, in the DFT code, 2 runs (188 atoms): 36 to 40 s each on one H200.", "RPBE single point, with a search for lower electronic states, in the DFT code, 2 runs (188 atoms): 43 to 45 s each on one H200.", "r²SCAN relaxation, 5 runs (188 to 189 atoms): 21 to 34 s each on one H100."]}